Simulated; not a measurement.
{"step": "CH2CHCHCH2O* → CH2CHCHCH2* + O*", "face": "Rh(211)", "about": "Part of a network of reactions for the thermal atomic layer deposition of Rh on itself. The slab was cut from the crystal at rev-vdW-DF2's lattice (a = 3.811 Å), and is 8.4 Å thick, with its lowest 50% of atoms held. It has (111) terraces three atoms wide, between (100) steps. In rev-vdW-DF2's tests of this slab with Cl, CO and an adatom, a finer k-mesh than the energies' moved an energy of adsorption by up to 0.02 eV (1.3%), a wider cell (where the site was the same) by 0.006 eV (0.4%), and more held layers by 0.03 eV (1.7%), where the percentages are of those energies' mean size. The clean slab has no moment in rev-vdW-DF2, but r²SCAN+rVV10 has a magnetic state that is 2 meV an atom lower, which isn't used.", "method": "Plane-wave PAW DFT in our DFT code. rev-vdW-DF2 made the structures and vibrations, from starts that learned potentials proposed, and r²SCAN+rVV10, optB88-vdW and RPBE are single points on those structures. optB88-vdW is close kin to rev-vdW-DF2, so their agreement shows little, and RPBE has no dispersion, so it binds large fragments too weakly. A star marks what is adsorbed. Each fragment is alone in its cell on a clean face, where a film that grows is crowded and rough. Energies are electronic, with no zero-point energy unless they say so. The slab is Rh72, with its lowest 36 atoms held, in a cell of 1.07 nm² by 25 Å, with a dipole correction. Its k-mesh is 2×2 shifted for structures and 3×3 for energies, which are extrapolated from a Gaussian smearing of 0.2 eV. Each energy had a search for lower electronic states. rev-vdW-DF2's also tested for a magnet, and the other methods have spin only where it found one. Wavenumbers are with the slab held still, so by the reduced mass the stretch of a bond to one of its atoms is too low, by up to about half where that atom is much the lighter. Reactants and products are each at their lowest found, and apart, from runs that aren't among those timed here. Atoms count as bonded within 1.22 times the sum of their covalent radii plus 0.1 Å, and hollows of different stacking aren't told apart.", "search": "The learned potential PET-MAD began 18 scans and 40 guesses with the bonds half made, and refined the lowest, which it also tried at 24 other places. Another learned potential climbed from 32 copies of the lowest tops. DFT tried 4 of the lowest paths, and a lower one may exist. Moves between sites and conformers are taken to be faster than the step. One calculator jumped between all these structures, which is the likely cause of any warning on its trajectory's energy.", "known_errors": ["Against 15 barriers of small molecules on Ru, Rh, Ir and NiAl, derived from measurements (three are those of functionals that match molecular beams, one of them RPBE), the mean absolute error was 0.41 eV (46% of the mean size) in rev-vdW-DF2, 0.50 (55%) in r²SCAN+rVV10, 0.35 (39%) in optB88-vdW and 0.16 (18%) in RPBE. On average rev-vdW-DF2 put the 7 from the gas 0.56 eV (77%) too low, the 5 splittings on the surface 0.29 eV (31%) too low and the 3 recombinations 0.28 eV (22%) too high. In rev-vdW-DF2, 29 differences between them of over 0.2 eV (0.87 on average) were 58% off, and 86% had the right sign. So rev-vdW-DF2 missed our pass mark (0.2 eV and 25%, with differences under 50% off and 85% right in sign). RPBE met it. Trends between faces are barely tested. No measured case had a halogen, a precursor or a large ligand, or was on Mo or a silicide.", "A random 162 steps were searched again on PET-MAD alone, about three times as hard and from another seed. In rev-vdW-DF2 its top was over 0.1 eV lower (about 14% of a typical barrier) in 24, and that much higher in 11. Only 10 of the lower ones were converged saddles that lead to the products, and those were at most 0.5 eV lower.", "As a test of the program alone, VASP made r²SCAN+rVV10 single points on the same structures for 1099 steps of smaller fragments without spin. Its barriers differed from our DFT code's by a mean 0.004 eV (0.6% of their mean size), and by at most 0.03."], "outcome": "The top is a saddle that was converged on DFT's forces, with a negative curvature along its mode. DFT relaxations from its two sides gave the structures before and after it. Those could stop at 0.05 eV/Å, so either may be a shelf and no true minimum.", "top_above_the_reactants_eV": {"rev-vdW-DF2": 0.78, "r²SCAN+rVV10": 0.86, "optB88-vdW": 0.76, "RPBE": 0.77, "range": "0.10 eV, 13% of their mean size (0.10 eV without RPBE)"}, "reaction_energy_eV": {"rev-vdW-DF2": -0.79, "r²SCAN+rVV10": -0.82, "optB88-vdW": -0.77, "RPBE": -0.88, "range": "0.11 eV, 13% of their mean size (0.05 eV without RPBE)", "signs": "agree"}, "rates": {"about": "By transition-state theory, at kT/h over the highest in free energy of the top and the two sides, with no tunnelling, diffusion or count of equivalent paths. Where two fragments meet, a constant is per site, and is to be multiplied by both coverages. The adsorbate's atoms vibrate harmonically on a rigid slab, with imaginary modes and those under 50 cm⁻¹ raised to that, which understates the entropy of what is loosely bound.", "°C": [200, 300, 400], "forward": {"rev-vdW-DF2_zero_point_change_to_the_top_eV": -0.07, "rev-vdW-DF2_prefactor_over_the_top_at_300_°C_per_s": "1.6e+13", "log10_rate_constant_per_s": {"rev-vdW-DF2": [5.6, 7.0, 8.0], "r²SCAN+rVV10": [4.7, 6.3, 7.4], "optB88-vdW": [5.8, 7.2, 8.1], "RPBE": [5.7, 7.1, 8.1], "range": [1.1, 0.9, 0.7], "range_without_RPBE": [1.1, 0.9, 0.7]}}, "backward": {"rev-vdW-DF2_zero_point_change_to_the_top_eV": 0.0, "rev-vdW-DF2_prefactor_over_the_top_at_300_°C_per_s": "4.6e+12", "log10_rate_constant_per_s": {"rev-vdW-DF2": [-4.0, -1.1, 1.0], "r²SCAN+rVV10": [-5.2, -2.1, 0.1], "optB88-vdW": [-3.6, -0.7, 1.3], "RPBE": [-4.9, -1.8, 0.4], "range": [1.6, 1.4, 1.2], "range_without_RPBE": [1.6, 1.4, 1.2]}}}, "in_rev-vdW-DF2": {"apart": {"CH2CHCHCH2O*": "C to 1 Rh (×3); O to 2 Rh", "CH2CHCHCH2*": "C to 2 Rh (×2); C to 1 Rh (×2)", "O*": "O to 2 Rh"}, "along_the_path": {"before": {"eV_against_the_top_on_the_structures_mesh": -0.78, "parting_C8–O11_Å": 1.45, "bonded": "C to 1 Rh (×3); O to 2 Rh"}, "top": {"eV_against_the_top_on_the_structures_mesh": 0.0, "parting_C8–O11_Å": 1.94, "bonded": "C to 1 Rh (×3); O to 3 Rh"}, "after": {"eV_against_the_top_on_the_structures_mesh": -1.47, "parting_C8–O11_Å": 2.97, "bonded": "C to 1 Rh (×4); O to 3 Rh"}}, "at_the_top": {"bonds_to_the_slab_Å": {"C1–Rh(s)": [2.14], "C4–Rh(s)": [2.2], "C6–Rh(s)": [2.21], "O11–Rh(s)": [2.0, 2.08, 2.18]}, "own_bonds_Å": {"C1–C4": 1.42, "C4–C6": 1.46, "C6–C8": 1.42}, "bader_charge_e": -0.62, "bader_charges_e": {"C1": -0.11, "C4": -0.07, "C6": -0.08, "C8": 0.11, "O11": -0.78}, "work_function_eV": {"clean": 5.15, "with_it": 4.36}, "d_band_centre_of_the_bonded_atoms_when_clean_eV": -1.66, "largest_move_of_a_slab_atom_Å": 0.09, "wavenumbers_cm-1": "434i 54 84 113 230 275 300 332 383 386 477 495 703 774 844 855 892 913 992 1034 1164 1177 1187 1286 1399 1438 1464 3000 3014 3034 3048 3081 3147", "structure_Å": "C1 0.00 0.00 2.03; H2 0.76 0.79 1.99; H3 -0.96 0.30 2.45; C4 0.40 -1.36 2.15; H5 -0.33 -2.09 2.50; C6 1.79 -1.79 2.14; H7 2.56 -1.01 2.09; C8 2.17 -3.07 2.65; H9 3.18 -3.21 3.02; H10 1.40 -3.71 3.09; O11 2.44 -4.28 1.17; Rh(s) -0.15 -0.85 0.07; Rh(s) 1.92 -2.58 0.08; Rh(s) 1.61 -5.14 -0.66; Rh(s) 4.09 -4.32 0.04"}}, "run_times": ["a search for a fragment's poses with the learned potential PET-MAD (83 atoms): 816 s on 16 vCPUs (AMD EPYC).", "a search for a step's saddles with the learned potential PET-MAD (83 atoms): 1,407 s on 16 vCPUs (AMD EPYC).", "rev-vdW-DF2 search for a saddle and its ends in our DFT code, with the learned potential PET-MAD choosing the steps, 2 runs (83 atoms): 641 to 1,209 s each on 16 vCPUs (AMD EPYC).", "rev-vdW-DF2 relaxation of a slab in our DFT code (72 atoms): 34 s on 16 vCPUs (AMD EPYC).", "rev-vdW-DF2 single point on a slab in our DFT code, with a search for lower electronic states, 3 runs (72 to 83 atoms): 25 to 485 s each on 16 vCPUs (AMD EPYC).", "r²SCAN+rVV10 single point on a slab in our DFT code, with a search for lower electronic states, 2 runs (72 to 83 atoms): 122 to 353 s each on 16 vCPUs (AMD EPYC, Intel Xeon).", "optB88-vdW single point on a slab in our DFT code, with a search for lower electronic states, 2 runs (72 to 83 atoms): 38 to 137 s each on 16 vCPUs (AMD EPYC, Intel Xeon).", "RPBE single point on a slab in our DFT code, with a search for lower electronic states, 2 runs (72 to 83 atoms): 29 to 40 s each on 16 vCPUs (AMD EPYC).", "searches for saddles and their ends with a learned potential, and not DFT (83 atoms): 17 s on one shared H100.", "rev-vdW-DF2 force constants of an adsorbate by finite differences in our DFT code, 2 runs (83 atoms): 930 to 1,854 s each on 16 vCPUs (AMD EPYC, Intel Xeon)."]}